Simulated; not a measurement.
{"film": "amorphous In–Zn oxide (In:Zn = 1:3)", "defect": "one H in an oxygen vacancy", "method": "Plane-wave PAW DFT in VASP 6.6.1, with the potentials In_d, Ga_d_GW, Zn, O and H, at 450 eV, in a periodic amorphous cell of about 72 metal atoms, made self-consistent at the one k-point (¼, ¼, ¼). Each run begins with a rough one in PBEsol, which in a charged cell gives a BRMIX warning, as it starts from neutral atoms. Every run is a single point at a structure that r²SCAN relaxed in our DFT code, in a cell that a learned potential had quenched. A defect's structure is a minimum from a search about one site. It needn't be the lowest there, nor its charge the stable one. The cell has one defect for about 100 O, and a uniform background cancels any charge. Its O are matched to the perfect film's by the least movement, which also names any vacant site, and a distance from the defect is from the nearest of that site and its H. r²SCAN and LAK are meta-GGAs, and HSE06 is a screened hybrid. A shift is a core electron's binding energy, as XPS sees it, less its element's mean in the perfect cell. An initial-state shift has no hole, and is that of the depth of r²SCAN's 1s level, for the metals too. A shift with the hole comes from the cost in total energy of taking an electron from one atom's O 1s, In 3d, Ga 2p or Zn 2p shell and out of the cell, while the valence electrons relax, without spin, and the atoms and the other core electrons are held. That cost less the 1s level's depth is set against its mean over eight O, or two atoms of that metal, drawn at random from the perfect cell, and the difference is added to the initial-state shift. A defect's cell is aligned with the perfect one on the levels of the half of the atoms that lie furthest from the defect. The atoms described are any hydroxyl's O, the nearest metal to any H on metal and, where electrons are trapped, the nearby metal or pair of metals whose spheres gain most s electrons in r²SCAN. Beside an H, those must also match the metals that hold the electrons in our DFT code. If that leaves no O or no metal, the most changed one is added, which is that within 4 Å whose 1s level the defect moves most, up or down. In, Ga and Zn count as bonded to O within 2.65, 2.35 and 2.5 Å, and to H within 2.45, 2.2 and 2.25, and H to O within 1.3.", "film's_making": "The film is modelled by 7 cubic, periodic and stoichiometric cells of 153 atoms, with no surface and no hydrogen of their own. A learned potential cooled each from a melt, at 30 K/ps from 1,900 to 700 K, at no pressure. Most compositions were cooled more slowly, but those like this one then tend to crystallise. 3 more of this film's cells were dropped for beginning to crystallise. r²SCAN relaxed the cells to zero pressure, though a cube keeps a shear stress of about 1 GPa, and aged them: it put a vacancy (neutral, and +2) or a proton at each O, or a hydride beside each metal atom, relaxed, undid that and relaxed again, and kept any form that was over 0.04 eV lower with no O–O or metal–metal bond. A wider search can still find lower ones. A sputtered or ALD film isn't made so, and its structure may differ.", "known_errors": "An initial-state shift can have the wrong sign beside a defect: in our first 450 or so defects, r²SCAN's hole added 0.4 to 1.0 eV at a hydroxyl, and took 0.3 to 1.0 eV from a metal with trapped electrons, 0.2 ± 0.1 from a hydride's metal and 0.1 ± 0.2 from an O beside a vacancy. Beside a charged defect that was alone, with no free carriers, the shifts would be roughly 0.2 eV higher for each positive charge and lower for each negative one, which can be 100% of them, and that isn't added. The few drawn atoms leave the zero of the shifts with a hole unsure by about 0.04 eV, or 8% of a shift of 0.5 eV. In five defects' cells, a cutoff of 600 eV or four k-points moved r²SCAN's shifts by at most 0.01 eV, or 2% of their mean size. Between gases, such shifts were within about 5% of those of PySCF with all electrons, though each metal had only two or three gases. No larger cell was tried, and no second code has repeated a film.", "lab_check": "Against hydroxyls' measured O 1s shifts in eight crystalline hydroxides and oxyhydroxides, r²SCAN's were 14% (0.16 eV) off on average, mostly too small, which passes our bar of 25%. LAK's and HSE06's were 12% off. In amorphous InGaZnO₄, ZnGa₂O₄ and ZnAl₂O₄, seven separations of O 1s from a metal's line, less the same in that metal's own oxide, were 92% (0.23 eV) off in r²SCAN, which misses that bar, though the sources themselves scatter by 0.1 to 0.3 eV. The shifts of metal–metal bonds in GaSe and InSe had the right sign and were 33% too small, but are too few for a test. No shift at a vacancy or a hydride was checked.", "series": "XPS shifts: single H atoms in oxygen vacancies in amorphous In–Zn oxide (In:Zn = 1:3)", "cell": {"name": "cell 6, site 104", "atoms_with_no_defect": "In18 Zn54 O81", "side_Å": 12.46, "film's_density_g/cm³": 6.03}, "charge": "−1", "hydrogen_is": "H on metal", "metals_about_the_vacant_site_in_the_perfect_film": "Zn4", "atoms_within_4_Å_of_the_defect_or_described_below,_by_their_numbers_in_this_cell,_xyz_in_Å": "the vacant site: 2.23 0.55 -2.27; H 152: 0.00 0.00 0.00; Zn 64: 3.51 0.24 -3.07; Zn 62: -0.67 -0.41 1.42; Zn 33: 2.14 -0.90 -1.51; Zn 44: -1.18 0.56 -1.16; Zn 18: 0.84 0.74 -3.74; O 102: 0.26 1.55 -1.96; O 94: 2.64 1.16 -4.57; Zn 49: 0.67 2.43 -0.20; Zn 71: 3.30 2.91 -1.62; Zn 48: 1.55 -2.01 1.17; O 84: -1.24 -2.34 0.94; O 105: 0.93 -0.68 2.57; O 119: 1.12 -2.44 -0.94; O 139: -1.84 -1.08 -1.91; O 116: 0.26 2.31 1.74; O 98: 2.07 3.37 -3.00; Zn 38: -0.84 -2.59 -1.06; O 106: 2.65 2.31 0.16; O 80: -2.08 0.67 2.22; O 101: -2.58 1.71 -0.50; O 128: 3.03 -1.09 0.33; O 143: 0.24 -1.07 -4.31; Zn 63: 3.71 0.65 0.76; O 107: 5.32 -0.30 -3.42; O 113: 5.09 2.34 -1.67; In 10: 1.71 1.38 2.89; Zn 41: -3.54 0.71 0.84; Zn 55: -0.16 3.36 -2.88; O 100: -0.18 2.20 -4.66; Zn 42: 5.93 -0.54 -1.55; In 5: 2.83 3.34 -5.07", "about_this_form": ["A wider search in r²SCAN has since found a lower form at this site and charge.", "In r²SCAN this form's highest filled level lies over the conduction edge or within 0.3 eV of it, so in a larger cell the band may take its electrons.", "The perfect film here is a lower form of the cell, to which the search for this defect led, though the drawn atoms are the first form's.", "Its H is bonded as at charge +1, and metals nearby trap the two further electrons. Except in Ga-rich films with no In, such forms nearly always lie over their site's form at +1 in HSE06, even with the Fermi level at the conduction edge."], "atoms": [{"line": "O 1s of atom 102", "is": "the most changed O within 4 Å", "neighbours_(and_how_many_O_each_metal_has)": "Zn at 1.92 Å (3 O), Zn at 2.01 Å (4 O), Zn at 2.05 Å (4 O), Zn at 2.07 Å (6 O)", "from_the_defect_Å": 2.24, "in_the_perfect_film": "Zn at 1.97 Å (4 O), Zn at 1.98 Å (4 O), Zn at 1.98 Å (4 O), Zn at 2.05 Å (4 O)", "moved_from_there_Å": 1.98, "initial-state_shift_in_r²SCAN_eV": -0.5, "of_which_the_change_from_the_perfect_film_eV": -0.6, "shift_with_the_hole_eV": {"r²SCAN": -0.62, "LAK": -0.67, "HSE06": -0.69}}, {"line": "Zn 2p of atom 62", "is": "the nearest metal to an H on metal", "neighbours": "O at 1.95, 1.99 and 2.07 Å; H at 1.62 Å; nearest metal Zn at 2.74 Å", "from_the_defect_Å": 1.62, "in_the_perfect_film": "O at 1.97, 1.98, 2.00 and 2.07 Å; nearest metal Zn at 2.83 Å", "moved_from_there_Å": 0.13, "initial-state_shift_in_r²SCAN_eV": 0.58, "of_which_the_change_from_the_perfect_film_eV": 0.47, "shift_with_the_hole_eV": {"r²SCAN": 0.19, "LAK": 0.18, "HSE06": 0.18}}, {"line": "Zn 2p of atom 33", "is": "a metal with a share of the trapped electrons", "neighbours": "O at 1.93 and 2.05 Å; nearest metal Zn at 2.37 Å", "from_the_defect_Å": 1.65, "in_the_perfect_film": "O at 1.87, 1.92, 2.05 and 2.08 Å; nearest metal Zn at 2.72 Å", "moved_from_there_Å": 0.86, "s_electrons_gained_in_r²SCAN": 0.13, "initial-state_shift_in_r²SCAN_eV": 0.97, "of_which_the_change_from_the_perfect_film_eV": 1.09, "shift_with_the_hole_eV": {"r²SCAN": 0.26, "LAK": 0.24, "HSE06": 0.23}}, {"line": "Zn 2p of atom 64", "is": "a metal with a share of the trapped electrons", "neighbours": "O at 1.93 and 1.97 Å; nearest metal Zn at 2.37 Å", "from_the_defect_Å": 1.53, "in_the_perfect_film": "O at 1.88, 1.97, 1.97 and 2.15 Å; nearest metal Zn at 2.60 Å", "moved_from_there_Å": 0.66, "s_electrons_gained_in_r²SCAN": 0.12, "initial-state_shift_in_r²SCAN_eV": 0.93, "of_which_the_change_from_the_perfect_film_eV": 0.64, "shift_with_the_hole_eV": {"r²SCAN": 0.2, "LAK": 0.17, "HSE06": 0.17}}], "other_atoms_within_4_Å": {"columns": "the atom (and its neighbours), its distance from the defect in Å, its initial-state shift in r²SCAN, and the change in that from the perfect film, in eV", "rows": ["Zn 44 (3 O and 1 H, was 4 O) 1.75 0.04 -0.04", "Zn 18 (4 O) 2.04 -0.30 -0.08", "O 94 (InZn3) 2.41 -0.07 0.06", "Zn 49 (4 O) 2.53 0.12 0.01", "Zn 71 (4 O) 2.67 0.23 0.17", "Zn 48 (4 O) 2.79 0.23 -0.10", "O 84 (Zn4) 2.81 0.13 -0.10", "O 105 (InZn3) 2.81 0.10 -0.06", "O 119 (Zn4) 2.84 -0.04 0.14", "O 139 (InZn3) 2.86 -0.21 -0.21", "O 116 (In2Zn) 2.91 -0.12 0.10", "O 98 (In2Zn2) 2.92 -0.07 -0.23", "Zn 38 (4 O) 2.92 -0.50 -0.12", "O 106 (InZn3) 3.03 0.30 -0.14", "O 80 (InZn3) 3.12 0.15 -0.02", "O 101 (InZn3) 3.14 -0.38 -0.23", "O 128 (Zn4) 3.18 0.10 -0.02", "O 143 (InZn2) 3.28 -0.45 -0.11", "Zn 63 (4 O) 3.38 0.19 -0.22", "O 107 (InZn3) 3.40 -0.20 -0.20", "O 113 (InZn2, was InZn3) 3.43 -0.10 -0.37", "In 10 (5 O) 3.63 0.10 -0.01", "Zn 41 (4 O) 3.71 -0.34 -0.04", "Zn 55 (6 O, was 4 O) 3.74 -0.32 -0.30", "O 100 (Zn4) 3.77 -0.52 -0.21", "Zn 42 (4 O) 3.92 -0.01 -0.16", "In 5 (6 O) 4.00 0.11 0.02"]}, "initial-state_shifts_in_r²SCAN_of_the_cell's_80_O": {"mean_change_from_the_perfect_film_of_the_16_within_4_Å_eV": -0.14, "greatest_eV": {"here": 0.62, "at_the_same_sites_in_the_perfect_film": 0.62}, "number_over_+0.8_eV": {"here": 0, "at_the_same_sites_in_the_perfect_film": 0}}, "rough_addition_to_the_shifts_beside_the_defect_if_it_were_alone,_with_no_background_or_free_carriers,_as_a_point_charge_in_the_film's_calculated_static_permittivity_eV": -0.2, "mean_seconds_for_one_hole_on_16_vCPUs,_with_the_last_two_starting_from_r²SCAN's_orbitals": {"the start in PBEsol": 174, "r²SCAN": 297, "LAK": 499, "HSE06": 1838}, "run_times": ["r²SCAN ground state, with core levels and field gradients, in VASP, 2 runs (153 atoms): 549 to 739 s each on 16 vCPUs (AMD EPYC).", "single points with a core hole in r²SCAN, then LAK, then HSE06, in VASP, 4 runs (153 atoms): 2,462 to 3,438 s each on 16 vCPUs (AMD EPYC, Intel Xeon).", "LAK ground state, with core levels and field gradients, in VASP (153 atoms): 752 s on 16 vCPUs (AMD EPYC).", "HSE06 ground state, with core levels and field gradients, in VASP (153 atoms): 2,226 s on 16 vCPUs (Intel Xeon)."]}